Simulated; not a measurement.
{"formula": "Rb5UO6", "space_group": "C2/m", "property": "electric field gradients and quadrupole couplings", "method": {"name": "r²SCAN", "program": "dft", "known_error": "In our tests on 74 crystals, none a known magnet or with a U, 83 quadrupole couplings lay typically 10% from the measured ones, but small ones can be far off, and in four salts with nearly degenerate d orbitals Fe's Mössbauer splittings were mostly 1.6 to 3 times too large."}, "notes": ["The gradients are for atoms at rest. Vzz is the tensor's principal value of largest size. A coupling is the size of eQVzz/h, for the isotope's tabulated quadrupole moment Q (Stone, IAEA, INDC(NDS)-0833, 2021). A site's number counts its element's sites in the structure's order.", "Spin–orbit coupling is left out, which can move the gradients at and beside U. In our tests it moved some heavy elements' by next to nothing, and Bi's in Bi₂Se₃ by over half.", "The gradients are those of the magnetic state, whose order, uneven filling of the orbitals or slight distortion can give a site a gradient or an asymmetry that the structure's symmetry forbids. Where it makes a site's atoms differ, the largest is given. An NQR line leaves out the hyperfine field of that order, which would split it.", "The remaining notes are on the crystal's structure and ground state.", "By the formula's charges, its anions' p bands have holes, which r²SCAN tends to spread too far. A real crystal would probably trap those, on single anions or between two, and so have a wider gap.", "r²SCAN can choose the wrong magnetic order, or give one to a crystal that really has none."], "caution": "The crystal's structure or ground state is in some doubt; see the notes after the results.", "values": {"sites": {"Rb1": {"Vzz_1e21_V_per_m2": -16.0, "asymmetry": 0.45, "Vzz_axis": "at 31° to its shortest bond (to O)", "isotope": "87Rb", "quadrupole_coupling_size_MHz": 51.5, "highest_NQR_line_MHz": 26.6}, "Rb2": {"Vzz_1e21_V_per_m2": -8.68, "asymmetry": 0.43, "Vzz_axis": "at 58° to its shortest bond (to O)", "isotope": "87Rb", "quadrupole_coupling_size_MHz": 28.0, "highest_NQR_line_MHz": 14.4}, "Rb3": {"Vzz_1e21_V_per_m2": 9.16, "asymmetry": 0.03, "Vzz_axis": "at 65° to its shortest bond (to O)", "isotope": "87Rb", "quadrupole_coupling_size_MHz": 29.6, "highest_NQR_line_MHz": 14.8}, "U": {"Vzz_1e21_V_per_m2": null}, "O1": {"Vzz_1e21_V_per_m2": 5.96, "asymmetry": 0.02, "isotope": "17O", "quadrupole_coupling_size_MHz": 3.69, "highest_NQR_line_MHz": 1.11}, "O2": {"Vzz_1e21_V_per_m2": 5.85, "asymmetry": 0.07, "isotope": "17O", "quadrupole_coupling_size_MHz": 3.62, "highest_NQR_line_MHz": 1.09}}}, "structure": {"cell": {"a": 6.788, "b": 11.608, "c": 6.719, "beta": 109.93}, "sites": [["Rb", "2a", 0, 0, 0], ["Rb", "4g", 0, 0.3302, 0], ["Rb", "4h", 0, 0.1658, 0.5], ["U", "2d", 0, 0.5, 0.5], ["O", "4i", 0.3236, 0, 0.6968], ["O", "8j", 0.1886, 0.3764, 0.6974]], "relaxed_in": "r²SCAN", "starting_structure": "a calculated one from the Alexandria database"}, "ground_state": {"method": "r²SCAN", "program": "dft", "energy_above_hull_meV_per_atom": 39, "magnetic_order": "ferromagnetic", "kind_of_order_is_decided_in_this_method": false}, "notes_on_the_results": {"notes": ["In 10²¹ V/m², Vzz comes out as +120 (asymmetry 0.01) at U. That isn't given as a value, since the f shell may be partly filled, and this calculation can't be relied on for which of its orbitals are filled.", "The remaining notes are on the crystal's structure and ground state.", "The magnetic order is undecided, since a rougher run with opposed spins, which are slight within the atomic spheres, ended near or below parallel spins and wasn't followed up."]}, "run_times": {"this_property": ["r²SCAN single point with electric field gradients (12 atoms, 180 k-points, spin-polarised): 13 s on 16 vCPUs (AMD EPYC)."]}}